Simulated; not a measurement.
{"formula": "C10H10Br2O2", "space_group": "Cc", "property": "band gap under pressure", "method": {"name": "r²SCAN+rVV10, from cells of slightly less and more volume with the shape and atoms relaxed, at 0 K", "program": "dft", "known_error": "In our tests of r²SCAN on nine mostly stiff crystals without moments, the gap's dE/d ln V was on average 1.0 eV from the measured one and its dE/dP 7 meV per GPa, though a soft crystal's error per GPa can be many times that."}, "notes": ["Its molecules, chains or layers are only weakly bound to one another, so the modulus, and any slope per GPa, is rough."], "caution": "The crystal's structure or ground state is in some doubt; see the notes after the results.", "structure": {"cell": {"a": 5.243, "b": 17.959, "c": 11.237, "beta": 102.6}, "sites": [["C", "4a", 0, 0.0201, 0], ["C", "4a", 0.0523, 0.2687, 0.4535], ["C", "4a", 0.0431, 0.0981, 0.3897], ["C", "4a", 0.0551, 0.0999, 0.0293], ["C", "4a", 0.0971, 0.0185, 0.4173], ["C", "4a", 0.172, 0.272, 0.7887], ["C", "4a", 0.2791, 0.3993, 0.042], ["C", "4a", 0.3086, 0.2808, 0.9232], ["C", "4a", 0.3236, 0.4802, 0.0663], ["C", "4a", 0.3683, 0.3611, 0.9562], ["H", "4a", 0.0235, 0.1327, 0.9454], ["H", "4a", -0.0019, 0.3069, 0.7643], ["H", "4a", 0.1509, 0.2638, 0.549], ["H", "4a", 0.1126, 0.2139, 0.7716], ["H", "4a", 0.1898, 0.2542, 0.3972], ["H", "4a", 0.1739, 0.262, 0.9787], ["H", "4a", 0.2599, 0.1066, 0.0762], ["H", "4a", 0.3064, 0.2865, 0.7309], ["H", "4a", 0.4326, 0.3796, 0.5886], ["H", "4a", 0.4941, 0.1732, 0.9359], ["O", "4a", 0.1433, 0.1305, 0.3163], ["O", "4a", 0.2162, 0.4865, 0.6361], ["Br", "4a", 0.0743, 0.3539, 0.1415], ["Br", "4a", 0.3183, 0.0262, 0.8264]], "relaxed_in": "r²SCAN+rVV10", "starting_structure": "a measured one from the Crystallography Open Database"}, "values": {"gap_slope_with_pressure_meV_per_GPa": -130, "gap_slope_with_log_volume_eV": 1.46, "least_direct_gap_slope_with_log_volume_eV": 1.46, "hydrostatic_bulk_modulus_GPa": 11.2}, "ground_state": {"method": "r²SCAN+rVV10", "program": "dft", "energy_above_hull_meV_per_atom": 245, "band_gap_eV": 1.82, "magnetic_order": "none"}, "notes_on_the_results": {"notes": ["With 2% less and more volume (steps of 0.02 in ln V), and the shape and atoms relaxed, the pressure changes by +0.24 and −0.21 GPa, which is a bulk modulus of 11.2 GPa. Each 1% of volume changes a by 0.35%, b by 0.26% and c by 0.29%, and the angles too.", "The r²SCAN+rVV10 gap changes by −29 meV when squeezed and by +29 meV when stretched, so dE/d ln V is 1.46 eV and dE/dP is −130.2 meV per GPa.", "The gap stays direct, so the least direct gap has nearly the same slope.", "The remaining notes are on the crystal's structure and ground state.", "Its volume ends 9% smaller than in the measured structure from which it began. The calculation leaves out thermal and zero-point expansion.", "In our tests on crystals of molecules, so narrow a gap in r²SCAN+rVV10 was typically 25 to 40% narrower than HSE06's, which may itself be too narrow."]}, "run_times": {"this_property": ["r²SCAN+rVV10 relaxation in a fixed cell, 9 runs (48 atoms, 108 k-points): from 31 s (1 step) to 3.2 min (8 steps) on 16 vCPUs, summing to 15 min.", "r²SCAN+rVV10 single point with band energies, 3 runs (48 atoms, 20 k-points, bands at 53 k-points): 17 to 30 s each on 16 vCPUs, summing to 70 s.", "Together these used 4.2 vCPU-hours."]}}